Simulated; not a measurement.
{"formula": "Hf4CoNiAs2", "space_group": "Pm", "property": "plasma frequency and Fermi velocity", "method": {"name": "r²SCAN", "program": "The DFT code and BoltzTraP2 26.3.1", "known_error": "In our tests on 28 metals, its plasma frequencies missed the measured ones by 13% in the median and were mostly too high, most of all in the magnets Fe and FeSn, at 1.7 and 2.6 times the measured."}, "notes": ["BoltzTraP2 interpolated the bands from 4348 irreducible k-points. The sums over the Fermi surface are at 300 K, without spin–orbit coupling. The plasma frequency is Drude's, unscreened. All electrons are taken to have one mean free path λ, which isn't calculated. Correlations that make electrons heavier are left out.", "These are the figures of the magnetic order that is given, and can change much with that order.", "The remaining notes are on the crystal's structure and ground state.", "r²SCAN puts the magnetic metals Cr, Fe and Co too low in energy beside many of their compounds, so one that has been made can seem unstable, most of all where that element is among its competing phases.", "r²SCAN can give a metal moments that are too large, or that the real one lacks, and can choose the wrong order."], "structure": {"cell": {"a": 5.266, "b": 3.645, "c": 7.527, "beta": 108.98}, "sites": [["Hf", "1a", 0, 0, 0], ["Hf", "1a", 0.4649, 0, 0.4844], ["Hf", "1b", 0.0705, 0.5, 0.6508], ["Hf", "1b", 0.5344, 0.5, 0.1249], ["Co", "1a", 0.3949, 0, 0.8626], ["Ni", "1b", 0.1324, 0.5, 0.2731], ["As", "1a", 0.8976, 0, 0.3576], ["As", "1b", 0.6362, 0.5, 0.774]], "relaxed_in": "r²SCAN", "starting_structure": "a calculated one from the Open Quantum Materials Database"}, "values": {"plasma_frequency_eV": 2.52, "rms_fermi_velocity_1e5_m_per_s": 3.07, "resistivity_times_mean_free_path_1e-16_ohm_m2": 25.4, "lowest_plasma_frequency_eV": 2.17, "highest_plasma_frequency_eV": 2.97, "resistivity_times_mean_free_path_along_best_axis_1e-16_ohm_m2": 19.2, "resistivity_times_mean_free_path_along_worst_axis_1e-16_ohm_m2": 34.4}, "ground_state": {"method": "r²SCAN", "program": "dft", "energy_above_hull_meV_per_atom": 8, "magnetic_order": "antiferromagnetic"}, "notes_on_the_results": {"notes": ["The plasma frequency is 2.97 eV at 11° from the normal to the bc plane, 2.35 along b and 2.17 at 11° from c, with a root mean square of 2.52. On their own k-mesh, these sums have 0.44 states per eV and atom at the Fermi level.", "The resistivity times λ is 19.2 × 10⁻¹⁶ Ω m² at 6° from the normal to the bc plane, 27.1 along b and 34.4 at 6° from c, with a harmonic mean of 25.4."]}, "run_times": {"this_property": ["r²SCAN single point with band energies, 20 runs (16 atoms, 384 k-points, spin-polarised): from 2.3 min (bands at 93 k-points) to 6.0 min (bands at 483 k-points) on 16 vCPUs (AMD EPYC), summing to 94 min.", "BoltzTraP2, band interpolation and Boltzmann transport, 4 runs (16 atoms, 14 bands): from 4 s (93 irreducible k-points) to 13 s (1,581 irreducible k-points) on 4 vCPUs (AMD EPYC), summing to 27 s.", "BoltzTraP2, band interpolation and Boltzmann transport (16 atoms, 14 bands, 4,348 irreducible k-points): 50 s on 32 vCPUs (Intel Xeon).", "Together these used 26 vCPU-hours."]}}